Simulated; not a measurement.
{"material": "amorphous SiO₂/largely crystalline HfO₂ with an oxide layer of 50% Bi and 50% Zr", "family": "dipole layers between amorphous silica and largely crystalline hafnia", "design": {"dopant": "Bi", "codopant": "Zr", "share": 50}, "added_cations_1e14_per_cm2": {"Bi": 3.63, "Zr": 3.63}, "method": "Learned potentials made this structure. NEP89 quenched the two films, and PET-MAD relaxed them, and then, with every mass set to 25 u, melted the middle of the stack at 5000 K, held it at 3200 K for 4.5 ps, cooled it to 1400 K in 9 ps and then to 100 K, and relaxed it. r²SCAN at 500 eV (PAW, Γ point, dipole correction) then relaxed it for up to 12 steps, towards 0.12 eV/Å. Atoms tagged 0 stayed where the potentials put them, and those tagged 2 moved as one body. The undoped stacks' and crystalline oxides' values were calculated beforehand in the DFT code, with the same PAW files. A threshold shift is the vacuum step of a blank, which is the same stack with a layer of HfO₂, less this stack's.", "check_against_measurements": "This method missed its check: for six elements, differences between mean shifts were 0.32 V off, where 0.25 was allowed and predicting no change gives 0.44. That supports a large change's direction, and not its size. The other quantities are unchecked. No measured shift was compared for Bi. No measured shift was compared for Zr.", "limits": "There is no silicon channel, gate metal or fixed charge, and the layer was put at the interface by hand. The potentials have no explicit long-range electrostatics. PET-MAD's energies favour large dipoles more than r²SCAN's do, so it probably exaggerates differences between layers. The slab's free faces can set its gap. The melt's height is fixed by an assumed volume for each oxide, which the added thickness mostly repeats.", "note": "This is one small glass. Its step scatters from glass to glass by 0.6 to 1.2 V, depending on the layer, so only the mean of many is a prediction. A state's shares are as the DFT code divides it among the atoms, and another division would give other shares.", "zero_of_the_shifts": "The blank only adds HfO₂ to HfO₂, which should shift nothing, yet its vacuum step lies 0.26 ± 0.05 V from that of the stack with no layer, for an unknown cause. So the zero of these shifts is unsure by about that much, and those from the blank were mostly more negative than the measured ones.", "threshold_shift_of_all_cells_V": {"mean": -0.333, "standard_error": 0.068, "cells": 127, "mean_from_the_stack_with_no_layer": -0.069}, "r2SCAN": {"vacuum_step_hafnia_less_silica_eV": -0.506, "slab_gap_eV": 3.534, "highest_filled_state_shares": {"O": 0.95, "Si": 0.0, "Hf": 0.05, "Zr": 0.0, "Bi": 0.0}, "lowest_empty_state_shares": {"O": 0.4, "Si": 0.02, "Hf": 0.01, "Zr": 0.11, "Bi": 0.46}, "threshold_shift_V": -0.262, "largest_force_left_eV_per_angstrom": 0.107, "dopants": {"Bi": {"effective_coordination_number": 3.05, "oxygen_bond_angstrom": 2.124, "share_of_its_oxygens_on_Si": 0.31, "share_of_its_oxygens_on_Hf": 0.38}, "Zr": {"effective_coordination_number": 4.99, "oxygen_bond_angstrom": 2.049, "share_of_its_oxygens_on_Si": 0.53, "share_of_its_oxygens_on_Hf": 0.26}}, "Si_O_Si_bridges": 41, "oxygens_on_one_Si": 14, "O_O_bonds": 0}, "structure_from_the_learned_potentials": {"cell_angstrom": [10.5, 10.5, 30.0], "elements": "O Si Si O O Si Si O O Si O O O O O O Si Si O O O O O Si O O O O O Si O O Si Si Si O O O O O Si O Si O O Si O Si O O O O O O Si Si Si O Si O Si O O O O O Si Si Si O O O O O Hf O O O O O Hf O Hf O Hf O O O O Hf O O O O O Hf O Hf Hf O Hf O O Hf Hf O O O O Hf O O Hf O O Hf Hf O Hf Hf O Hf Hf O O O Hf O O O O Hf O Hf O O Hf Hf O O O O O O O O O Zr O O O O Bi O O Zr O O Bi O Zr O Zr Bi O Bi", "tags": "1000100101101101111100110000111110100111001011001001100111001011001001112222122121212212112222211222212112121122122112121111112121122112221111111111111111111111111111", "positions_angstrom": [[1.838, 6.596, 10.574], [0.858, 0.258, 6.816], [0.683, 7.931, 6.468], [0.767, 7.976, 8.098], [4.84, 2.57, 11.98], [5.648, 7.048, 6.722], [1.409, 3.101, 6.881], [1.304, 5.617, 13.247], [6.904, 7.275, 5.67], [2.684, 0.186, 11.037], [8.743, 1.368, 16.065], [8.52, 2.298, 8.343], [4.169, 0.39, 10.473], [6.216, 0.354, 12.06], [2.857, 6.079, 8.187], [2.072, 9.315, 10.372], [2.399, 0.347, 14.142], [5.33, 1.334, 11.093], [6.511, 5.912, 11.631], [10.043, 9.126, 10.071], [10.346, 3.455, 6.622], [1.143, 9.414, 5.934], [3.316, 4.426, 14.576], [6.804, 9.5, 11.39], [4.306, 6.373, 6.066], [8.108, 4.556, 7.122], [7.948, 8.412, 7.755], [8.141, 2.042, 5.87], [8.326, 9.555, 11.965], [7.526, 2.521, 9.594], [8.746, 4.667, 11.842], [2.78, 10.328, 12.629], [5.187, 6.853, 11.615], [8.178, 8.204, 6.134], [4.109, 9.806, 16.352], [1.36, 10.481, 8.338], [1.685, 6.778, 5.94], [1.952, 1.608, 10.763], [6.672, 9.407, 9.782], [1.354, 7.997, 18.616], [8.206, 0.493, 6.424], [6.148, 6.028, 7.87], [9.496, 3.257, 11.68], [6.993, 0.261, 7.518], [7.13, 7.083, 15.392], [9.597, 8.614, 11.558], [1.627, 2.932, 8.468], [8.802, 3.104, 6.947], [8.902, 7.17, 11.641], [5.395, 8.51, 7.452], [6.852, 3.969, 9.373], [8.452, 2.296, 10.89], [4.427, 6.466, 10.222], [9.749, 0.4, 6.938], [2.838, 5.842, 6.593], [1.697, 3.066, 10.074], [8.062, 5.915, 11.129], [3.994, 6.818, 12.734], [6.639, 9.308, 8.187], [1.596, 1.596, 6.248], [1.815, 4.99, 14.666], [2.412, 4.269, 6.308], [5.84, 8.315, 11.886], [6.219, 1.62, 9.782], [9.667, 7.594, 5.944], [8.064, 9.692, 5.429], [3.01, 5.794, 9.772], [0.899, 9.18, 9.189], [7.376, 5.182, 8.439], [8.259, 6.016, 9.504], [9.736, 2.633, 13.124], [2.848, 4.229, 10.242], [4.599, 6.612, 22.76], [4.269, 8.361, 24.571], [3.12, 10.112, 24.145], [7.078, 4.862, 24.524], [8.362, 4.753, 20.346], [9.522, 8.365, 24.568], [7.12, 10.115, 22.565], [0.805, 0.511, 14.213], [0.456, 1.362, 23.038], [4.088, 5.504, 17.408], [5.713, 4.861, 23.046], [9.502, 6.654, 19.369], [3.123, 3.111, 24.142], [1.825, 4.867, 24.521], [0.356, 10.398, 18.913], [7.126, 6.606, 22.563], [3.08, 4.6, 20.364], [7.38, 10.21, 20.336], [4.596, 3.112, 22.752], [4.595, 10.114, 22.76], [9.848, 6.615, 22.755], [1.824, 1.362, 24.511], [9.521, 4.867, 24.571], [1.639, 10.082, 20.374], [3.876, 8.475, 17.309], [8.376, 6.612, 24.148], [5.711, 1.364, 23.05], [9.519, 1.358, 24.566], [8.375, 3.113, 24.153], [5.912, 10.114, 18.832], [1.871, 3.116, 22.558], [1.635, 3.171, 20.425], [4.696, 5.057, 19.334], [7.126, 3.112, 22.567], [3.473, 6.956, 19.626], [9.847, 3.116, 22.763], [0.937, 1.345, 21.02], [2.472, 6.768, 17.428], [9.841, 10.112, 22.75], [7.08, 8.362, 24.517], [9.679, 4.708, 18.695], [1.871, 10.109, 22.558], [1.875, 6.611, 22.558], [7.218, 3.081, 20.282], [7.585, 6.648, 20.478], [4.265, 1.366, 24.57], [4.883, 8.384, 19.263], [3.123, 6.611, 24.146], [3.568, 9.965, 19.901], [4.645, 1.184, 19.214], [1.537, 6.519, 20.279], [5.948, 4.584, 14.366], [0.521, 4.865, 20.922], [0.703, 1.541, 16.788], [0.462, 4.866, 23.044], [3.916, 0.706, 17.207], [1.828, 8.364, 24.515], [9.118, 5.156, 16.897], [0.766, 8.344, 20.96], [8.374, 10.111, 24.147], [7.077, 1.366, 24.526], [9.798, 8.586, 18.657], [5.942, 8.426, 20.95], [4.268, 4.858, 24.565], [0.46, 8.366, 23.04], [5.709, 8.363, 23.046], [8.422, 10.184, 18.456], [5.467, 3.118, 19.003], [5.963, 4.903, 20.926], [5.995, 1.811, 14.777], [8.456, 8.528, 20.411], [2.832, 2.062, 19.174], [5.599, 9.655, 15.785], [2.967, 9.703, 15.175], [0.379, 8.498, 12.529], [9.461, 1.402, 18.202], [8.263, 3.062, 18.475], [1.801, 6.324, 15.63], [8.432, 1.417, 20.385], [1.302, 5.457, 18.445], [7.181, 0.187, 14.899], [6.144, 6.712, 19.01], [5.847, 1.321, 20.872], [10.303, 2.048, 14.943], [0.876, 3.799, 15.248], [0.287, 2.991, 18.93], [2.502, 2.51, 16.93], [9.507, 8.145, 16.796], [4.757, 3.058, 13.929], [3.104, 1.749, 14.574], [1.947, 7.236, 12.386], [9.158, 6.614, 15.445], [0.31, 3.536, 10.751], [5.253, 6.297, 15.213]]}, "structure_after_r2SCAN": {"cell_angstrom": [10.5, 10.5, 30.0], "elements": "O Si Si O O Si Si O O Si O O O O O O Si Si O O O O O Si O O O O O Si O O Si Si Si O O O O O Si O Si O O Si O Si O O O O O O Si Si Si O Si O Si O O O O O Si Si Si O O O O O Hf O O O O O Hf O Hf O Hf O O O O Hf O O O O O Hf O Hf Hf O Hf O O Hf Hf O O O O Hf O O Hf O O Hf Hf O Hf Hf O Hf Hf O O O Hf O O O O Hf O Hf O O Hf Hf O O O O O O O O O Zr O O O O Bi O O Zr O O Bi O Zr O Zr Bi O Bi", "tags": "1000100101101101111100110000111110100111001011001001100111001011001001112222122121212212112222211222212112121122122112121111112121122112221111111111111111111111111111", "positions_angstrom": [[1.84, 6.63, 10.56], [0.858, 0.258, 6.816], [0.683, 7.931, 6.468], [0.767, 7.976, 8.098], [4.9, 2.618, 11.936], [5.648, 7.048, 6.722], [1.409, 3.101, 6.881], [1.299, 5.577, 13.206], [6.904, 7.275, 5.67], [2.682, 0.235, 11.009], [8.856, 1.378, 16.046], [8.52, 2.298, 8.343], [4.138, 0.483, 10.382], [6.138, 0.334, 12.038], [2.857, 6.079, 8.187], [2.061, 9.351, 10.375], [2.513, 0.389, 14.107], [5.326, 1.356, 11.056], [6.474, 5.884, 11.624], [10.03, 9.132, 10.05], [10.346, 3.455, 6.622], [1.143, 9.414, 5.934], [3.431, 4.463, 14.444], [6.783, 9.504, 11.382], [4.306, 6.373, 6.066], [8.108, 4.556, 7.122], [7.948, 8.412, 7.755], [8.141, 2.042, 5.87], [8.315, 9.635, 11.93], [7.549, 2.535, 9.608], [8.764, 4.728, 11.868], [2.868, 10.386, 12.588], [5.167, 6.858, 11.594], [8.178, 8.204, 6.134], [4.244, 9.801, 16.257], [1.36, 10.481, 8.338], [1.685, 6.778, 5.94], [1.912, 1.647, 10.782], [6.643, 9.39, 9.777], [1.508, 7.982, 18.555], [8.206, 0.493, 6.424], [6.148, 6.028, 7.87], [9.52, 3.322, 11.69], [6.993, 0.261, 7.518], [7.152, 6.902, 15.996], [9.564, 8.65, 11.539], [1.627, 2.932, 8.468], [8.802, 3.104, 6.947], [8.793, 7.245, 11.624], [5.395, 8.51, 7.452], [6.852, 3.969, 9.373], [8.469, 2.357, 10.912], [4.442, 6.482, 10.182], [9.749, 0.4, 6.938], [2.838, 5.842, 6.593], [1.689, 3.1, 10.071], [8.03, 5.936, 11.134], [3.934, 6.864, 12.657], [6.639, 9.308, 8.187], [1.596, 1.596, 6.248], [1.923, 4.99, 14.598], [2.412, 4.269, 6.308], [5.874, 8.29, 11.897], [6.275, 1.595, 9.78], [9.667, 7.594, 5.944], [8.064, 9.692, 5.429], [3.011, 5.815, 9.773], [0.899, 9.18, 9.189], [7.376, 5.182, 8.439], [8.253, 6.012, 9.51], [9.798, 2.688, 13.122], [2.849, 4.251, 10.236], [4.79, 6.602, 22.683], [4.46, 8.351, 24.494], [3.312, 10.102, 24.068], [7.269, 4.852, 24.448], [8.544, 4.73, 20.323], [9.713, 8.355, 24.491], [7.312, 10.105, 22.488], [0.919, 0.571, 14.166], [0.648, 1.352, 22.962], [4.262, 5.507, 17.272], [5.904, 4.851, 22.969], [9.558, 6.637, 19.208], [3.314, 3.101, 24.066], [2.017, 4.857, 24.444], [0.518, 10.374, 18.857], [7.318, 6.596, 22.486], [3.27, 4.607, 20.278], [7.552, 10.182, 20.266], [4.788, 3.102, 22.675], [4.786, 10.105, 22.683], [10.039, 6.605, 22.678], [2.015, 1.352, 24.434], [9.712, 4.857, 24.494], [1.819, 10.074, 20.304], [4.034, 8.469, 17.215], [8.568, 6.602, 24.071], [5.903, 1.354, 22.973], [9.71, 1.348, 24.49], [8.566, 3.103, 24.076], [6.089, 10.096, 18.733], [2.062, 3.106, 22.482], [1.828, 3.159, 20.362], [4.888, 5.044, 19.238], [7.318, 3.102, 22.49], [3.658, 6.934, 19.485], [10.038, 3.106, 22.686], [1.113, 1.336, 20.944], [2.59, 6.781, 17.35], [10.032, 10.102, 22.673], [7.271, 8.352, 24.44], [9.862, 4.682, 18.653], [2.062, 10.099, 22.481], [2.067, 6.602, 22.481], [7.388, 3.072, 20.209], [7.752, 6.629, 20.398], [4.457, 1.356, 24.494], [5.068, 8.375, 19.162], [3.314, 6.601, 24.069], [3.748, 9.942, 19.818], [4.825, 1.162, 19.119], [1.78, 6.503, 20.229], [6.079, 4.59, 14.41], [0.71, 4.87, 20.83], [0.841, 1.527, 16.738], [0.653, 4.856, 22.967], [4.07, 0.69, 17.13], [2.019, 8.354, 24.438], [9.428, 5.037, 16.799], [0.966, 8.323, 20.887], [8.566, 10.101, 24.07], [7.268, 1.356, 24.449], [9.954, 8.56, 18.572], [6.111, 8.426, 20.86], [4.459, 4.848, 24.489], [0.652, 8.356, 22.963], [5.9, 8.353, 22.97], [8.583, 10.149, 18.377], [5.64, 3.11, 18.907], [6.128, 4.888, 20.838], [6.138, 1.841, 14.746], [8.638, 8.513, 20.363], [3.016, 2.032, 19.129], [5.713, 9.647, 15.631], [3.067, 9.718, 15.115], [0.336, 8.508, 12.511], [9.625, 1.377, 18.179], [8.444, 3.066, 18.427], [1.927, 6.332, 15.546], [8.607, 1.394, 20.294], [1.494, 5.45, 18.385], [7.324, 0.232, 14.853], [6.302, 6.686, 18.945], [6.022, 1.307, 20.783], [10.406, 2.083, 14.931], [1.058, 3.77, 15.223], [0.487, 2.974, 18.87], [2.633, 2.508, 16.876], [9.732, 8.102, 16.699], [4.897, 3.096, 13.896], [3.248, 1.77, 14.558], [1.917, 7.233, 12.395], [9.118, 6.554, 15.464], [0.302, 3.605, 10.722], [5.33, 6.284, 15.302]]}, "run_times": ["melt and quench of 2 cells with the learned potential PET-MAD, 64 runs (166 atoms): 2,964 to 5,564 s each on 4 vCPUs (AMD EPYC).", "r²SCAN relaxation, 128 runs (166 atoms): 110 to 725 s each on 16 vCPUs (AMD EPYC, Intel Xeon).", "HSE06 single point, 4 runs (166 atoms): 494 to 808 s each on 16 vCPUs (AMD EPYC, Intel Xeon)."]}